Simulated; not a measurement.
{"series": "About 12 foreign atoms per nm² between two crystals of NiAl(110)", "what_changes": "their element", "about": "These values are gathered from the members' own records, and the series may have further members that aren't given here. A pair of members is compared in the methods that have both. The methods disagree on it if two put it in opposite orders, each by more than any stated margin, and it's otherwise too close to tell if one is within that margin. Signs are counted likewise. A percentage is null where the mean size is within the margin. Agreement between methods doesn't show that they're right.", "quantities": [{"quantity": "the specific resistance at 300 K, in fΩ m²", "methods_and_checks": ["Landauer transmission at zero bias between perfect leads, by plane-wave DFT, with every method on one structure. The value is 1/G − (1/G₁ + 1/G₂)/2, where G₁ and G₂ are the ballistic conductances of the two leads alone. A join with foreign atoms is in the lowest form that was found with the conductors' faces free to rearrange, and not as a process would leave it. Leads of one conductor are aligned or twinned, so their clean join has no ordinary grain boundary and little or no resistance, whereas two conductors' has its own. Its values can differ twofold between nearly tied forms, or between repeats. This method missed its lab check. On sharp joins of 27 pairs of elemental metals, the main method differed from the resistances measured in cold, mostly sputtered multilayers by a factor of 1.8 on average, with 16 too high, and several off by over threefold. A magnet counted by a quarter of the sum of its two spins' resistances. Without the 4 pairs that mix most in those samples the mean factor was 1.6. Where two pairs' measurements differ by over 75%, it ordered them rightly 83% of the time. Through a layer of h-BN it was many orders of magnitude under the one measurement, whose transferred sheet may not have been in clean contact. We found no usable measurement for a conducting liner, a residue or a compound's join."], "members": [{"member": "C", "note": "It has 12.1 per nm². From the bottom up, the repeat's layers of atoms around the C are 5 Al + 5 Ni / 5 Al + 5 Ni / 7 C + 3 Al + 3 Ni / 5 Al + 5 Ni / 5 Al + 5 Ni, with 2.0, 2.1, 2.1 and 2.0 Å between their mean heights. Those foreign atoms have 7 bonds to each other. The plane there that the fewest bonds between the leads' atoms cross has 59% as many as in the lower crystal, counting a bond as fading from 2.55 to 2.85 Å. Other forms, in r²SCAN: 1.25 (0.04 J/m² higher) and 1.14 (0.07 J/m² higher).", "r²SCAN": 1.38, "PBEsol": 1.33, "LAK": 1.44}, {"member": "Cl", "note": "It has 12.1 per nm². From the bottom up, the repeat's layers of atoms around the Cl are 5 Al + 5 Ni / 5 Al + 5 Ni / 1 Al + 1 Cl / 1 Cl / 2 Cl / 1 Cl / 2 Cl + 1 Al / 6 Ni + 4 Al / 5 Al + 5 Ni, with 2.0, 2.0, 0.8, 0.8, 0.9, 0.8, 1.9 and 2.0 Å between their mean heights. One plane there is crossed by no bond of under 2.85 Å between the leads' atoms. Other forms, in r²SCAN: 81.3 (0.02 J/m² higher) and 79 (0.03 J/m² higher).", "r²SCAN": 71.4, "PBEsol": 53.7, "LAK": 83.6}, {"member": "F", "note": "It has 12.1 per nm². From the bottom up, the repeat's layers of atoms around the F are 5 Al + 5 Ni / 5 Al + 5 Ni / 7 F + 6 Al + 4 Ni (over 2.3 Å) / 6 Ni + 4 Al / 5 Al + 5 Ni, with 2.0, 3.2, 2.9 and 2.0 Å between their mean heights. The plane there that the fewest bonds between the leads' atoms cross has 39% as many as in the lower crystal, counting a bond as fading from 2.55 to 2.85 Å. Other forms, in r²SCAN: 3.12 (0.01 J/m² higher) and 2.73 (0.04 J/m² higher).", "r²SCAN": 3.06, "PBEsol": 2.9, "LAK": 3.26}, {"member": "N", "note": "It has 12.1 per nm². From the bottom up, the repeat's layers of atoms around the N are 5 Al + 5 Ni / 7 Ni + 3 Al / 5 Al + 3 N / 4 Al + 4 N + 1 Ni / 7 Ni + 3 Al / 5 Al + 5 Ni, with 2.0, 2.0, 1.2, 2.0 and 2.0 Å between their mean heights. The plane there that the fewest bonds between the leads' atoms cross has 19% as many as in the lower crystal, counting a bond as fading from 2.55 to 2.85 Å. r²SCAN's resistance is with spin, and with moments of up to 0.3 μB at or near the join. Without spin the same structure has 3.31 fΩ m² (5% less). PBEsol and LDA lost those moments, which may be an artefact of r²SCAN, so the value without spin is the one to compare across methods. In PBEsol and LDA: some or all of the moments that the run started with faded. The largest moment between the leads is 0.3 μB in r²SCAN, 0.0 μB in PBEsol and 0.0 μB in LDA. Other forms, in r²SCAN: 3.67 (0.01 J/m² higher) and 4.51 (0.07 J/m² higher).", "r²SCAN": 3.47, "PBEsol": 3.06, "LDA": 3.06}], "agreement": {"margin": 0.02, "all methods": {"on_each_member's_sign": {"agree": 4, "disagree": 0}, "on_each_pair's_order": {"agree": 6, "disagree": 0}}, "PBEsol against r²SCAN": {"on_each_member's_sign": {"agree": 4, "disagree": 0}, "on_each_pair's_order": {"agree": 6, "disagree": 0}, "mean_difference": -4.58, "mean_absolute_difference_as_percent_of_the_mean_size": 23.1, "mean_absolute_difference_in_changes_between_members_as_percent_of_their_mean_size": 25.3}, "LAK against r²SCAN": {"on_each_member's_sign": {"agree": 3, "disagree": 0}, "on_each_pair's_order": {"agree": 3, "disagree": 0}, "mean_difference": 4.15, "mean_absolute_difference_as_percent_of_the_mean_size": 16.4, "mean_absolute_difference_in_changes_between_members_as_percent_of_their_mean_size": 17.3}}}, {"quantity": "the least work of separation that was found, with the foreign atoms free to take either face, in J/m²", "methods_and_checks": ["Plane-wave DFT, at 0 K, with the other methods as single points. A join with foreign atoms is in the lowest form that was found with the conductors' faces free to rearrange, and not as a process would leave it. Leads of one conductor are aligned or twinned, so their clean join has no ordinary grain boundary and little or no resistance, whereas two conductors' has its own. Its values can differ twofold between nearly tied forms, or between repeats. The work of separation is the least that was found for a cut at the join, with the foreign atoms free to take any place on either face, so a fast crack may need more. The leads' atoms only relax after each such move, though that can rebuild a face. None comes from or goes to the bulk on parting, so the faces keep any vacancies of the join. Works of adhesion missed our lab check, on 12 similar pairs, nearly all with Cu. Clean cells at 0 K differed from the measurements, most of which were made hot, by 99% of their size on average (10 too high)."], "members": [{"member": "C", "note": "It has 12.1 per nm². From the bottom up, the repeat's layers of atoms around the C are 5 Al + 5 Ni / 5 Al + 5 Ni / 7 C + 3 Al + 3 Ni / 5 Al + 5 Ni / 5 Al + 5 Ni, with 2.0, 2.1, 2.1 and 2.0 Å between their mean heights. Those foreign atoms have 7 bonds to each other. The plane there that the fewest bonds between the leads' atoms cross has 59% as many as in the lower crystal, counting a bond as fading from 2.55 to 2.85 Å.", "r²SCAN": 2.14, "PBEsol": 2.35, "RPBE": 1.62}, {"member": "Cl", "note": "It has 12.1 per nm². From the bottom up, the repeat's layers of atoms around the Cl are 5 Al + 5 Ni / 5 Al + 5 Ni / 1 Al + 1 Cl / 1 Cl / 2 Cl / 1 Cl / 2 Cl + 1 Al / 6 Ni + 4 Al / 5 Al + 5 Ni, with 2.0, 2.0, 0.8, 0.8, 0.9, 0.8, 1.9 and 2.0 Å between their mean heights. One plane there is crossed by no bond of under 2.85 Å between the leads' atoms. On parting, 1 Al of the leads moved by over 1 Å (up to 3.8), and the work includes whatever that rebuilding gains. A small or negative work, as in r²SCAN, PBEsol and RPBE, is unsure, since these methods have no long-range dispersion and only r²SCAN relaxed the gap. A negative one can mean that the rearranged halves lie lower, or that the faces repel at that gap in that method.", "r²SCAN": 0.04, "PBEsol": 0.0, "RPBE": -0.14}, {"member": "F", "note": "It has 12.1 per nm². From the bottom up, the repeat's layers of atoms around the F are 5 Al + 5 Ni / 5 Al + 5 Ni / 7 F + 6 Al + 4 Ni (over 2.3 Å) / 6 Ni + 4 Al / 5 Al + 5 Ni, with 2.0, 3.2, 2.9 and 2.0 Å between their mean heights. The plane there that the fewest bonds between the leads' atoms cross has 39% as many as in the lower crystal, counting a bond as fading from 2.55 to 2.85 Å. On parting, 1 Al + 1 Ni of the leads moved by over 1 Å (up to 3.4), and the work includes whatever that rebuilding gains.", "r²SCAN": 1.17, "PBEsol": 1.16, "RPBE": 0.62}, {"member": "N", "note": "It has 12.1 per nm². From the bottom up, the repeat's layers of atoms around the N are 5 Al + 5 Ni / 7 Ni + 3 Al / 5 Al + 3 N / 4 Al + 4 N + 1 Ni / 7 Ni + 3 Al / 5 Al + 5 Ni, with 2.0, 2.0, 1.2, 2.0 and 2.0 Å between their mean heights. The plane there that the fewest bonds between the leads' atoms cross has 19% as many as in the lower crystal, counting a bond as fading from 2.55 to 2.85 Å. On parting, 3 Al of the leads moved by over 1 Å (up to 2.2), and the work includes whatever that rebuilding gains.", "r²SCAN": 2.4, "PBEsol": 2.66, "RPBE": 1.87}], "agreement": {"margin": 0.05, "all methods": {"on_each_member's_sign": {"agree": 3, "disagree": 0, "too_close_to_tell": 1}, "on_each_pair's_order": {"agree": 6, "disagree": 0}}, "PBEsol against r²SCAN": {"on_each_member's_sign": {"agree": 3, "disagree": 0, "too_close_to_tell": 1}, "on_each_pair's_order": {"agree": 6, "disagree": 0}, "mean_difference": 0.105, "mean_absolute_difference_as_percent_of_the_mean_size": 9.0, "mean_absolute_difference_in_changes_between_members_as_percent_of_their_mean_size": 13.9}, "RPBE against r²SCAN": {"on_each_member's_sign": {"agree": 3, "disagree": 0, "too_close_to_tell": 1}, "on_each_pair's_order": {"agree": 6, "disagree": 0}, "mean_difference": -0.445, "mean_absolute_difference_as_percent_of_the_mean_size": 31.0, "mean_absolute_difference_in_changes_between_members_as_percent_of_their_mean_size": 13.9}}}]}